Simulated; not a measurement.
{"property": "capture of carriers at a defect's level", "host": "crystalline InGaZnO₄, with Ga and Zn ordered in rows", "formula": "InGaZnO4", "space_group": "P2/m", "defect": "Hf on a site of In next to Zn on a site of Ga", "symbol": "Hf_In–Zn_Ga", "level": "(+1/0)", "lies_on": "site 1 of In's 2 kinds (6 O at a mean 2.19 Å in the crystal)", "method": "Every value is calculated by DFT, and not measured, in our plane-wave PAW DFT code. Each is under its method's name: the screened hybrid HSE06; DD-r²SCAN, which is r²SCAN with a share of 1/ε∞ = 0.247 of unscreened exact exchange; the middle-range hybrid HISS; or plain r²SCAN, whose gap is too narrow. The cell has 168 sites, on r²SCAN's lattice, with one mean-value k-point and smooth cutoffs centred on 510 eV (HSE06 and HISS) and 540 eV (DD-r²SCAN and r²SCAN). Each charge's start came from a search of many sites, shapes and spins in r²SCAN and HSE06, on an earlier build. HSE06 relaxed those starts. To find two states that a downhill path joins, one charge's structure is then given the other charge and relaxed. Each method relaxed both states at those spins, and followed each along the line through the minima, with closed shells kept unpolarised. Lower electronic states were searched for at both minima's structures, and not at the other points. The points take a looser SCF tolerance than the default, which moved a test's energy by under 0.2 meV. Where the carrier leaves its orbital on the defect, the difference of the two curves is extended as a straight line. Levels have Kumagai and Oba's correction (Phys. Rev. B 89, 195205), and count from that method's own band edges. The ions beyond the cell are added, as a second vibration that a point charge displaces, to the relaxation energies, Huang–Rhys factors, light, barriers and cross-sections. Cross-sections follow Alkauskas, Yan and Van de Walle (Phys. Rev. B 90, 075202), on each method's anharmonic curves. All take HSE06's electron–phonon coupling with the bands within 26 meV of the edge, uncorrected for the cell's charge, and a point charge's Sommerfeld factor at HSE06's harmonic mean mass. That analysis is by our own code. There is no spin–orbit coupling, dispersion term, vibrational entropy or narrowing of the gap by vibrations.", "lab_check": {"result": "This kind missed most of the marks that were set before it was compared with measurements. Only its levels passed. The figures are HSE06's, mostly for Si, Ge and GaN, and no gate oxide or silicon nitride was checked.", "levels": "Passed in HSE06 and DD-r²SCAN, and missed in the other two. 55 of 57 were found, and missed by 0.13 eV on average (10% of the gap), and by up to 0.67. DD-r²SCAN's missed by 0.13, HISS's by 0.18 and r²SCAN's by 0.28. Differences within a host missed by 0.14 eV, which is 90% of their mean size, though those over 0.2 eV had the right sign in 93% of pairs. The only three in oxides (Ga₂O₃ and ZnO) were all about 0.4 eV too shallow (34 to 71% of their depth). HSE06's gaps of GaN and AlN are 8% too narrow, and the other hybrids' 5 to 16% too wide. Oxides' gaps may be further off.", "relaxation_energies": "Missed. 20 were too large by 0.17 eV on average (53% of the measured mean), as an offset and not a factor, and the other hybrids' were larger still. In GaN about 0.07 eV of that comes from how the measured ones are defined. Changes within a host were good to 28%, and those over 0.1 eV had the right sign in 96% of pairs. Ten phonon energies were 37% too low, largely as they leave out the ions beyond the cell.", "light": "Missed. All 16 energies were too low, by 0.45 eV on average (17%; DD-r²SCAN's missed by 12% and HISS's by 11%) and by up to 1.3 in ZnO, though changes over 0.2 eV within a host all had the right sign. Ten widths in GaN were within 11% on average, but their order was unreliable.", "cross_sections": "Missed badly. 30 of 44 got a value. The 16 that release under three times their relaxation energy were off by a median factor of 10, and by up to 10⁵. The other 14 were off by a median factor of about 6,000, and by up to 10¹⁰ or more, nearly all too low, as were all 7 at attractive centres.", "barriers": "Missed. The cross-sections' own had a value for only 11, which missed by 0.02 eV on average, or as much as their size. Of the 16 classical barriers on the curves, 8 were under 0.1 eV, and the rest were 0.12 to 2.3 eV. So a high barrier or a small cross-section here doesn't show that the real capture is slow."}, "known_error": "A random sample, of 69 levels of 25 defects, was repeated in HSE06 in a cell about twice as large, at one k-point. In gaps over 2 eV the levels moved by 0.3% of the gap on average, the relaxation energies by 1.5% of their mean and the barriers by 5% of theirs. In narrower gaps those were 1.3%, 7% and 27%, the last mostly in a few cases. Cross-sections typically moved under twofold, but at worst by over 10⁵ (in Ge). By the later, fuller set of those repeats, about one in nine distances between the minima, and one in seven Huang–Rhys factors, moved by 10% or more. Searching 26 crossings in all coordinates changed their barriers by about 20% of their mean, and lowered 5 by over 0.1 eV. In a small cell, VASP's HSE06 repeated 172 sums of the two relaxation energies to 0.3% of their mean in the wider gaps, and to 0.5% in the narrower. In one more it ended in another electronic state, and was 55% higher. A barrier that rests on an extended curve is rough. Searching 61 defects again, with three times the random moves, found a lower state at 7 of their 183 stable charges (4%).", "definitions": "Q is the mass-weighted distance along the straight line from the higher charge's minimum (x = 0) to the lower's (x = 1). A charge's relaxation energy is its energy at the other's structure above its own minimum. Its phonon energy is from the cell's curvature along Q about that minimum, and its Huang–Rhys factor counts the phonons in its relaxation. A barrier on the curves is the least classical energy at which the two states meet, with the carrier at its band's edge. Tunnelling or a crossing off the line can make a real activation energy far lower, and a repulsive centre's field adds to it. Marcus's is (released − λ)²/4λ, for the mean relaxation energy λ, where the two are within twofold. A capture is inverted if it releases more than the final charge's relaxation energy. Light's energies are vertical ones, between the level and that band's edge. They're given where they lie in the gap and both charges keep the carrier on the defect, and don't show that it glows. A width is at half height, for a Gaussian. It takes one vibration along the line for all those in the cell, and so is narrower than they would give wherever soft and stiff ones both take part. A cross-section is for direct capture by many phonons alone, into one final structure, and is the coefficient over √(3kT/m), with the density-of-states mass. It leaves out capture through excited or hydrogen-like states, other vibrations, Auger capture and light, so a real one can be far larger. The carrier is taken to be in its band, though many oxides trap holes by themselves. A host's atom between the sites, with an empty site beside it, has sometimes just swung aside by about 1 Å, with its bonds whole. A small v is a vacancy.", "notes_with_values_in_HSE06_unless_they_name_another_method": ["Some of these results are doubtful; see the notes after them."], "band_gap_eV": {"HSE06": 3.02, "DD-r²SCAN": 4.08, "HISS": 4.04, "r²SCAN": 1.79}, "level_above_valence_band_eV": {"HSE06": 0.47, "DD-r²SCAN": 1.11, "HISS": 0.99, "r²SCAN": -0.02}, "distance_between_the_minima_u½Å": {"HSE06": 2.77, "DD-r²SCAN": 2.94, "HISS": 2.96, "r²SCAN": 1.02}, "longest_move_of_an_atom_Å": {"HSE06": 0.15, "DD-r²SCAN": 0.16, "HISS": 0.15, "r²SCAN": 0.06}, "part_of_each_relaxation_energy_from_ions_beyond_the_cell_eV": 0.26, "states": [{"charge": 1, "net_spin_μB": 1, "structure_in_HSE06": "One Hf lies 0.42 Å from a 6-fold site of In, with 7 O at 2.08 to 2.33 Å. One Zn lies on a 5-fold site of Ga, with 4 O at 1.96 to 1.99 Å. Those two atoms are 3.77 Å apart.", "relaxation_is_a_rough_one_from_an_extended_curve_in": "HSE06 and r²SCAN", "relaxation_energy_eV": {"HSE06": 0.82, "DD-r²SCAN": 1.01, "HISS": 1.12, "r²SCAN": 0.35}, "phonon_energy_meV": {"HSE06": 27, "DD-r²SCAN": 28, "HISS": 29, "r²SCAN": 27}, "Huang_Rhys_factor": {"HSE06": 25.0, "DD-r²SCAN": 30.0, "HISS": 33.0, "r²SCAN": 7.1}}, {"charge": 0, "net_spin_μB": 0, "structure_in_HSE06": "One Hf lies 0.40 Å from a 6-fold site of In, with 7 O at 2.08 to 2.35 Å. One Zn lies on a 5-fold site of Ga, with 5 O at 1.97 to 2.42 Å. Those two atoms are 3.86 Å apart.", "relaxation_energy_eV": {"HSE06": 1.11, "DD-r²SCAN": 1.23, "HISS": 1.31, "r²SCAN": 0.39}, "phonon_energy_meV": {"HSE06": 32, "DD-r²SCAN": 32, "HISS": 33, "r²SCAN": 32}, "Huang_Rhys_factor": {"HSE06": 30.0, "DD-r²SCAN": 34.0, "HISS": 35.0, "r²SCAN": 7.8}}], "electron_capture": {"reaction": "Hf_In–Zn_Ga(+1) + e⁻ → Hf_In–Zn_Ga(0)", "centre": "attractive", "energy_released_eV": {"HSE06": 2.55, "DD-r²SCAN": 2.97, "HISS": 3.06, "r²SCAN": 1.81}, "barrier_on_the_curves_eV": {"HSE06": 0.42, "DD-r²SCAN": 0.59, "HISS": 0.56, "r²SCAN": 1.05}, "Marcus's_barrier_eV": {"HSE06": 0.66, "DD-r²SCAN": 0.76, "HISS": 0.7, "r²SCAN": 1.4}, "emitted_light_eV": {"HSE06": 1.45, "DD-r²SCAN": 1.74, "HISS": 1.75, "r²SCAN": 1.42}, "its_width_at_0_K_eV": {"HSE06": 0.5, "DD-r²SCAN": 0.52, "HISS": 0.53, "r²SCAN": 0.36}, "absorbed_light_that_frees_the_carrier_eV": {"DD-r²SCAN": 3.98}, "doubts_on_the_cross_section": "An attractive centre often captures much faster through its hydrogen-like states.", "direct_multiphonon_cross_section_at_300_K_cm²": {"HSE06": 6e-21, "DD-r²SCAN": 1.1e-22, "HISS": 1.7e-22, "r²SCAN": 1.6e-24}, "its_range_among_the_hybrids_in_decades": 1.7, "in_HSE06": {"coupling_eV_per_u½Å": 0.0061, "coupling_taken_at": "Hf_In–Zn_Ga(+1)", "Sommerfeld_factor_at_300_K": 6.9, "coefficient_at_300_K_cm³_per_s": 1.4e-13, "cross_section_cm²": {"150 K": 3.4e-22, "450 K": 5.6e-20}, "its_activation_energy_near_300_K_eV": 0.14}}, "hole_capture": {"reaction": "Hf_In–Zn_Ga(0) + h⁺ → Hf_In–Zn_Ga(+1)", "centre": "neutral", "energy_released_eV": {"HSE06": 0.47, "DD-r²SCAN": 1.11, "HISS": 0.99, "r²SCAN": -0.02}, "barrier_rests_on_an_extended_curve_in": "HSE06, DD-r²SCAN and r²SCAN", "barrier_on_the_curves_eV": {"HSE06": 0.05, "DD-r²SCAN": 0.0, "HISS": 0.01, "r²SCAN": 0.1}, "Marcus's_barrier_eV": {"HSE06": 0.06, "DD-r²SCAN": 0.0, "HISS": 0.01, "r²SCAN": 0.1}, "emitted_light_eV": {"DD-r²SCAN": 0.1}, "absorbed_light_that_frees_the_carrier_eV": {"HSE06": 1.57, "DD-r²SCAN": 2.35, "HISS": 2.3, "r²SCAN": 0.37}, "direct_multiphonon_cross_section_at_300_K_cm²": {"HSE06": 2.2e-16, "DD-r²SCAN": 1.4e-15, "HISS": 1e-15, "r²SCAN": 3e-18}, "its_range_among_the_hybrids_in_decades": 0.8, "in_HSE06": {"coupling_eV_per_u½Å": 0.0062, "coupling_taken_at": "Hf_In–Zn_Ga(+1)", "Sommerfeld_factor_at_300_K": 1.0, "coefficient_at_300_K_cm³_per_s": 1.8e-09, "cross_section_cm²": {"150 K": 2.1e-16, "450 K": 2.2e-16}, "its_activation_energy_near_300_K_eV": 0.0}}, "agreement_between_methods": {"the_level_lies": {"in the gap's lower half": "HSE06, DD-r²SCAN and HISS", "outside the gap": "r²SCAN"}, "the_lower_barrier_on_the_curves_is": {"the hole's": "HSE06, DD-r²SCAN, HISS and r²SCAN"}, "the_electron's_capture_is": {"inverted": "HSE06, DD-r²SCAN, HISS and r²SCAN"}, "the_hole's_capture_is": {"not inverted": "HSE06, HISS and r²SCAN", "inverted": "DD-r²SCAN"}, "range_of_λ_among_the_hybrids_as_percent_of_its_mean": 23}, "atoms_in_HSE06": {"orbital_that_takes_the_carrier": "By Löwdin's projections at x = 0.5 and one k-point, which can make like atoms differ, it has 65% on O11 (mostly p) and 7% on O2 (mostly p), and 3% on the half of the atoms that is furthest from the defect.", "bonds_and_near_distances_that_change_most_Å_from_+1_to_0": ["Zn3–O11 2.055 → 1.937", "O11–Zn2 2.055 → 1.938", "O1–Zn1 1.962 → 2.066", "Ga1–O11 1.942 → 1.843", "Zn2–O3 2.203 → 2.264", "Zn3–O4 2.201 → 2.258"], "columns": "atom | place at x = 0, in Å from the defect's middle | move to x = 1, in Å | moments at x = 0 and 1, in μB | Bader charges likewise", "nearest_atoms": ["Hf1 | -0.83 -0.48 -1.62 | 0.01 0.01 0.02 | 0.00 0.00 | 2.78 2.78", "Zn1 | 0.83 0.48 1.62 | -0.02 -0.01 0.14 | 0.01 0.00 | 1.34 1.35", "O1 | 0.72 0.42 -0.34 | -0.01 -0.01 0.04 | 0.00 0.00 | -1.34 -1.35", "O2 | -0.77 -0.44 2.31 | -0.07 -0.04 -0.06 | 0.05 0.00 | -1.29 -1.32", "O3 | 2.47 -0.51 2.17 | 0.04 -0.02 -0.08 | 0.02 0.00 | -1.32 -1.33", "O4 | 0.80 2.39 2.17 | 0.00 0.04 -0.07 | 0.02 0.00 | -1.31 -1.33", "O5 | 0.90 -1.47 -2.24 | 0.01 0.00 0.01 | 0.00 0.00 | -1.34 -1.34", "O6 | -0.83 1.51 -2.24 | 0.01 0.00 0.01 | 0.00 0.00 | -1.34 -1.34", "O7 | -2.58 -1.49 -2.29 | 0.00 0.00 0.00 | 0.00 0.00 | -1.36 -1.36", "O8 | -0.84 -2.23 -0.30 | 0.00 -0.02 -0.01 | 0.00 0.00 | -1.34 -1.35", "O9 | -2.36 0.39 -0.30 | -0.02 0.01 -0.02 | 0.00 0.00 | -1.34 -1.35", "O10 | -0.90 -0.52 -3.95 | 0.00 0.00 0.00 | 0.00 0.00 | -1.36 -1.36", "O11 | 0.79 0.46 4.27 | 0.02 0.01 -0.08 | 0.78 0.00 | -0.82 -1.34", "Ga1 | -0.89 -0.52 4.29 | 0.11 0.07 -0.03 | 0.01 0.00 | 2.01 2.00", "Zn2 | 2.60 -0.50 4.36 | -0.09 0.05 -0.01 | 0.01 0.00 | 1.37 1.36", "Zn3 | 0.86 2.51 4.37 | 0.00 -0.11 -0.01 | 0.01 0.00 | 1.37 1.36", "O12 | 2.54 -0.42 6.37 | 0.03 -0.02 0.02 | 0.02 0.00 | -1.30 -1.30"]}, "curves_in_HSE06": {"columns": "x | Q in u½Å | the cell's energy in eV above its own minimum, of Hf_In–Zn_Ga(+1) | of Hf_In–Zn_Ga(0). Brackets mark a point that the curve leaves out, as one charge's electrons are changing their state there or before it, and a dash one that wasn't obtained.", "points": ["-1.95 | -5.38 | 2.599 | 6.304", "-1.43 | -3.96 | 1.400 | 4.500", "-0.94 | -2.61 | 0.604 | 2.983", "-0.47 | -1.31 | 0.149 | 1.770", "0.00 | 0.00 | 0.000 | 0.845", "0.25 | 0.69 | 0.040 | 0.484", "0.50 | 1.38 | 0.154 | 0.219", "0.75 | 2.07 | 0.321 | 0.056", "1.00 | 2.77 | (0.455) | 0.000", "1.40 | 3.87 | (0.696) | 0.149", "1.79 | 4.96 | (1.177) | 0.612", "2.19 | 6.05 | – | 1.414", "2.59 | 7.15 | – | 2.617"]}, "repeats": {"HSE06_in_84_sites_at_one_k_point": {"note": "A relaxation energy is a rough one, from an extended curve.", "level_above_valence_band_eV": 0.4, "distance_u½Å": 2.72, "relaxation_energies_eV": [0.79, 1.09], "barriers_eV": {"electron": 0.47, "hole": 0.06}}, "HSE06_in_336_sites_at_one_k_point": {"note": "A relaxation energy is a rough one, from an extended curve.", "level_above_valence_band_eV": 0.46, "distance_u½Å": 2.79, "relaxation_energies_eV": [0.81, 1.11], "barriers_eV": {"electron": 0.42, "hole": 0.05}, "cross_sections_at_300_K_cm²": {"electron": 6.9e-21, "hole": 7.7e-21}}}, "host_crystal": {"primitive_cell_Å": ["6.6346 0.0248 0.0275", "-1.6479 2.8543 0.0000", "1.6985 0.9806 8.6074"], "supercell_matrix": [[-2, -3, 1], [0, 3, -1], [-1, -3, -1]], "nearest_image_Å": 13.2, "means_over_directions_in_r²SCAN": {"optical_permittivity": 4.05, "static_permittivity": 11.9, "mean_longitudinal_optical_phonon_meV": 70}, "masses_of_one_band_and_valley_in_HSE06": {"electron": {"density_of_states": 0.25, "harmonic_mean": 0.25}, "hole": {"density_of_states": 2.1, "harmonic_mean": 1.7}}}, "notes_on_the_results": {"notes_with_values_in_HSE06_unless_they_name_another_method": ["This Hf_In–Zn_Ga(0) lies 0.07 eV above the lowest that was found at that charge, and so is metastable. The level between the two charges' lowest states is at 0.40 eV from the valence band's edge.", "In r²SCAN the level lies outside the gap, so one of the two charges would give up its carrier to a band."]}, "run_times": ["HSE06 relaxation and search for lower electronic states in our DFT code, 4 runs (168 atoms): 23 to 45 s each on one H100.", "HSE06 in our DFT code: both charges' relaxations, the points of both curves, and the searches for lower electronic states, 3 runs (84 to 336 atoms): 172 to 886 s each on one H100.", "HSE06 relaxation of the perfect supercell, and band edges in the primitive cell, in our DFT code, 3 runs (84 to 336 atoms): 17 to 28 s each on one H200.", "HSE06 electron–phonon couplings with the band edges in our DFT code, 2 runs (168 to 336 atoms): 156 to 735 s each on one H100.", "DD-r²SCAN in our DFT code: both charges' relaxations, the points of both curves, and the searches for lower electronic states (168 atoms): 306 s on one H100.", "DD-r²SCAN relaxation of the perfect supercell, and band edges in the primitive cell, in our DFT code (168 atoms): 27 s on one H200.", "HISS in our DFT code: both charges' relaxations, the points of both curves, and the searches for lower electronic states (168 atoms): 294 s on one H100.", "HISS relaxation of the perfect supercell, and band edges in the primitive cell, in our DFT code (168 atoms): 41 s on one H200.", "r²SCAN in our DFT code: both charges' relaxations, the points of both curves, and the searches for lower electronic states (168 atoms): 1,234 s on 32 vCPUs (AMD EPYC 9755).", "r²SCAN relaxation of the perfect supercell, and band edges in the primitive cell, in our DFT code (168 atoms): 18 s on 32 vCPUs (AMD EPYC)."]}